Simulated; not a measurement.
{"formula": "Sr2Ir2Si", "space_group": "C2/c", "property": "plasma frequency and Fermi velocity", "method": {"name": "r²SCAN", "program": "The DFT code and BoltzTraP2 26.3.1", "known_error": "In our tests on 28 metals, its plasma frequencies missed the measured ones by 13% in the median and were mostly too high, most of all in the magnets Fe and FeSn, at 1.7 and 2.6 times the measured."}, "notes": ["BoltzTraP2 interpolated the bands from 2018 irreducible k-points. The sums over the Fermi surface are at 300 K, without spin–orbit coupling. The plasma frequency is Drude's, unscreened. All electrons are taken to have one mean free path λ, which isn't calculated. Correlations that make electrons heavier are left out."], "values": {"plasma_frequency_eV": 2.28, "rms_fermi_velocity_1e5_m_per_s": 3.88, "resistivity_times_mean_free_path_1e-16_ohm_m2": 39.3, "lowest_plasma_frequency_eV": 1.4, "highest_plasma_frequency_eV": 3.16, "resistivity_times_mean_free_path_along_best_axis_1e-16_ohm_m2": 22.5, "resistivity_times_mean_free_path_along_worst_axis_1e-16_ohm_m2": 90.3}, "structure": {"cell": {"a": 9.848, "b": 6.189, "c": 7.423, "beta": 100.05}, "sites": [["Sr", "8f", 0.1468, 0.1285, 0.1357], ["Ir", "8f", 0.1305, 0.36, 0.5099], ["Si", "4e", 0, 0.5555, 0.25]], "relaxed_in": "r²SCAN", "starting_structure": "a calculated one from the Open Quantum Materials Database"}, "ground_state": {"method": "r²SCAN", "program": "dft", "energy_above_hull_meV_per_atom": 9, "magnetic_order": "none"}, "notes_on_the_results": {"notes": ["The plasma frequency is 3.16 eV at 9° from c, 1.91 along b and 1.40 at 9° from the normal to the bc plane, with a root mean square of 2.28. On their own k-mesh, these sums have 0.29 states per eV and atom at the Fermi level.", "The resistivity times λ is 22.5 × 10⁻¹⁶ Ω m² at 12° from c, 48.0 along b and 90.3 at 12° from the normal to the bc plane, with a harmonic mean of 39.3."]}, "run_times": {"this_property": ["r²SCAN single point with band energies, 8 runs (10 atoms, 192 k-points): from 11 s (bands at 114 k-points) to 30 s (bands at 1,009 k-points) on 16 vCPUs (AMD EPYC), summing to 2.8 min.", "BoltzTraP2, band interpolation and Boltzmann transport, 4 runs (10 atoms, 4 bands): from 3 s (262 irreducible k-points) to 17 s (2,018 irreducible k-points) on 4 vCPUs (Intel Xeon), summing to 28 s.", "Together these used 47 vCPU-minutes."]}}